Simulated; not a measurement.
{"material": "VPd₃ on InGaAs₂(001)", "family": "metallic compounds on III–V and II–VI semiconductors", "design": {"semiconductor": "InGaAs2", "face": "(001)", "contact": "VPd3"}, "name": "VPd₃ on InGaAs₂(001)", "semiconductor": "InGaAs2", "semiconductor_face": "(001)", "contact": "VPd3", "contact_structure": "relaxed from COD 2311010", "contact_space_group": "I4/mmm", "spin": "none, so any magnetic order is left out", "terminating_element": null, "segregated_element": null, "method": "Periodic cells of alternating semiconductor and contact, each with two interfaces and its own orientation of the contact, which takes the strain. The learned potential PET-MAD chose each cell's endings and arrangement. Our DFT code then relaxed all but the semiconductor's middle in r²SCAN (PAW, 480 eV). A barrier joins r²SCAN's Fermi level to the bulk's HSE06 band edges through the electrostatic potential in that middle, with spin–orbit coupling in the valence edge. It and the interface energy are means of the cell's two interfaces. The interface energy is against the bulk semiconductor and the strained contact, whose strain energy is the learned potential's, at the chemical potentials given, which are in the middle of any range that is left free, and against the pure element for any added atoms. That with no reservoir has each cell at the potentials that favour it least, of those that the two crystals allow with the difference between the two mixed elements held as given. A relaxation has settled once its forces are under 0.12 eV/Å and the next step promises under 0.03 eV, or once they are under 0.35 eV/Å and two steps have gained under 0.03 eV.", "check_against_measurements": {"summary": "This method failed its comparison with measurements on such contacts. Against 47 published barriers of cleanly laid contacts on III–V crystals, nearly all pure metals and two on an antimony-covered face, it was 0.30 eV off (root mean square), and 0.19 eV too low on average. The difference between two contacts on one crystal was 0.22 eV off, which is worse than the 0.17 eV of predicting none, though the difference between two semiconductors under one metal did beat that. These compounds, the ordered alloys and interface energies are unchecked. So these values are this method's, and aren't known to be a real contact's.", "properties": {}}, "notes": ["arsenic's chemical potential is against its layers as r²SCAN relaxed them, which lie much further apart than in grey arsenic", "every interface is clean and at 0 K; the search lets the outer 3 to 4 Å of each crystal mix, which for a reactive metal can take up most or all of the contact, as that may be only 11 Å thick", "the search is short and can miss the lowest arrangement, and the barriers have no image lowering or band bending", "the k-mesh is shifted to leave out the zone's centre, so states at a band's very edge aren't sampled; a negative barrier means that the Fermi level lies in the band, and its size is rough", "VASP supplied the band edges' small steps from the k-mesh to the true extrema, and the spin–orbit shift", "the two mixed elements' chemical potentials differ as the energies of formation of InAs and GaAs do, or as nearly as the contact allows", "InGaAs₂ is an ordered crystal, which stands for the alloy with equal parts"], "caution": "Some of these results are doubtful; see the notes after them.", "electron_barrier_eV": 0.03, "hole_barrier_eV": 0.49, "hse06_band_gap_eV": 0.52, "interface_energy_J_per_m2": 0.52, "interface_energy_with_no_reservoir_J_per_m2": 0.77, "values_are": "means over the cells", "cells_without_a_result": 0, "barrier_standard_error_eV": 0.14, "barrier_standard_error_is": "from the 0.14 eV by which such a contact's cells usually scatter", "chemical_potentials_against_the_elements_eV": {"In": -0.36, "Ga": -0.49, "As": -0.36, "V": -0.49, "Pd": -0.16}, "cells": [{"contact_face": "(001)", "contact_strains_percent": [-3.2, -3.2], "area_angstrom2": 69.0, "formula": "As28Ga14In15Pd56V15", "electron_barrier_eV": 0.03, "hole_barrier_eV": 0.49, "interface_energy_J_per_m2": 0.52, "rough_electron_barriers_at_the_semiconductors_upper_and_lower_faces_from_the_field_in_its_middle_eV": [0.1, -0.04], "depth_of_the_deepest_atom_whose_bonding_differs_from_the_bulks_angstrom": 4.6, "k_mesh": [4, 4, 1], "largest_force_eV_per_angstrom": 0.073, "relaxation_settled": true, "thickest_mixed_layer_angstrom": 2.6, "contact_atoms": 71, "contact_atoms_over_3.6_angstrom_from_the_semiconductors": 33, "structure_from_the_learned_potential": {"lattice_angstrom": [[8.308, 0.0, 0.0], [0.0, 8.308, 0.0], [0.14, -2.689, 34.938]], "species": ["V", "V", "V", "V", "V", "Pd", "Pd", "Pd", "Pd", "Pd", "As", "Pd", "Pd", "Pd", "Pd", "Pd", "Pd", "Pd", "As", "As", "As", "Pd", "Pd", "In", "In", "In", "Pd", "Ga", "Ga", "Ga", "Ga", "As", "As", "As", "As", "In", "In", "In", "In", "As", "As", "As", "As", "Ga", "Ga", "Ga", "Ga", "As", "As", "As", "As", "In", "In", "In", "In", "As", "As", "As", "As", "Ga", "Ga", "Ga", "Ga", "As", "As", "As", "As", "In", "In", "In", "In", "As", "Pd", "Pd", "Pd", "Pd", "As", "As", "As", "Pd", "Pd", "Ga", "Pd", "Pd", "Pd", "Ga", "Pd", "Pd", "Pd", "Pd", "Pd", "Pd", "Pd", "V", "V", "V", "V", "V", "Pd", "Pd", "Pd", "Pd", "Pd", "Pd", "Pd", "Pd", "Pd", "Pd", "Pd", "Pd", "Pd", "Pd", "Pd", "V", "V", "V", "V", "V", "Pd", "Pd", "Pd", "Pd", "Pd", "Pd", "Pd", "Pd", "Pd", "Pd"], "cartesian_positions_angstrom": [[2.155, 1.041, -13.562], [7.082, -0.6, -13.55], [3.766, 6.09, -13.502], [5.477, 2.734, -13.47], [0.447, 4.359, -13.503], [2.872, 3.561, -13.321], [6.287, 5.217, -13.438], [4.639, 0.252, -13.319], [7.89, 1.915, -13.461], [1.274, 6.76, -13.314], [8.641, -0.025, -11.568], [1.278, 2.258, -11.465], [5.629, 6.824, -11.428], [2.87, -0.55, -11.34], [7.302, 3.784, -11.445], [3.939, 2.049, -11.32], [6.455, 1.168, -11.332], [1.766, 4.97, -11.124], [4.401, 4.627, -11.531], [-0.383, 5.164, -9.524], [4.752, 0.142, -9.788], [7.432, 7.631, -9.41], [8.083, 2.148, -9.07], [1.688, 6.891, -9.002], [5.555, 3.057, -9.165], [2.403, 2.949, -9.101], [4.115, 5.91, -9.181], [0.013, 0.454, -7.327], [8.208, 3.872, -7.331], [4.288, -0.69, -7.311], [4.107, 4.523, -7.184], [6.278, 8.285, -5.965], [6.202, 4.158, -5.896], [2.156, 0.005, -6.046], [1.993, 4.157, -5.942], [6.231, 6.231, -4.323], [6.231, 2.077, -4.323], [2.077, 6.231, -4.323], [2.077, 2.077, -4.323], [0.0, 6.231, -2.726], [8.308, 2.077, -2.726], [4.154, 6.231, -2.726], [4.154, 2.077, -2.726], [0.0, 0.0, -1.363], [8.308, 4.154, -1.363], [4.154, 0.0, -1.363], [4.154, 4.154, -1.363], [6.231, 8.308, 0.0], [6.231, 4.154, 0.0], [2.077, 0.0, 0.0], [2.077, 4.154, 0.0], [6.231, 6.231, 1.597], [6.231, 2.077, 1.597], [2.077, 6.231, 1.597], [2.077, 2.077, 1.597], [0.0, 6.231, 3.195], [8.308, 2.077, 3.195], [4.154, 6.231, 3.195], [4.154, 2.077, 3.195], [0.0, 0.0, 4.557], [8.308, 4.154, 4.557], [4.154, 0.0, 4.557], [4.154, 4.154, 4.557], [6.225, 8.294, 5.976], [6.242, 4.16, 5.886], [2.077, -0.039, 5.944], [2.065, 4.138, 5.938], [6.07, 2.152, 7.548], [6.23, 6.148, 7.573], [2.07, 2.021, 7.612], [2.273, 6.22, 7.624], [4.168, 3.421, 9.177], [0.698, -0.064, 9.24], [6.114, 0.024, 9.264], [1.732, 4.154, 9.338], [4.3, 5.945, 9.384], [8.106, 2.294, 9.36], [3.695, 0.156, 9.41], [8.183, 5.915, 9.472], [4.659, 1.834, 11.213], [7.92, 4.012, 11.264], [5.431, 4.278, 11.336], [6.593, 6.518, 11.394], [7.526, 1.031, 11.485], [1.926, 2.385, 11.532], [1.497, 8.122, 11.558], [2.936, 5.003, 11.632], [3.965, 7.494, 11.622], [6.336, 2.678, 13.278], [8.185, 7.48, 13.386], [1.276, 4.197, 13.455], [4.828, 5.773, 13.416], [3.074, 0.891, 13.434], [5.64, 0.076, 13.428], [3.793, 3.326, 13.508], [7.252, 5.072, 13.607], [0.549, 1.727, 13.612], [2.317, 6.599, 13.623], [1.42, 0.042, 15.487], [6.411, 6.705, 15.468], [3.081, 5.011, 15.491], [8.04, 3.345, 15.502], [4.758, 1.703, 15.434], [7.226, 0.871, 15.441], [3.923, 7.511, 15.44], [0.584, 5.853, 15.519], [5.57, 4.193, 15.489], [2.252, 2.532, 15.495], [0.586, 1.695, 17.483], [5.555, 0.043, 17.478], [2.277, 6.698, 17.488], [7.222, 5.026, 17.492], [3.917, 3.345, 17.487], [1.42, 4.186, 17.505], [6.391, 2.524, 17.491], [3.094, 0.865, 17.48], [8.067, 7.512, 17.487], [4.742, 5.85, 17.482], [2.255, 2.528, 19.492], [7.228, 0.872, 19.458], [3.915, 7.514, 19.54], [0.601, 5.848, 19.486], [5.56, 4.187, 19.489], [8.075, 3.364, 19.499], [4.729, 1.689, 19.512], [1.425, 0.042, 19.491], [6.394, 6.679, 19.487], [3.081, 5.022, 19.495]]}, "structure_relaxed_in_r2scan": {"lattice_angstrom": [[8.308, 0.0, 0.0], [0.0, 8.308, 0.0], [0.161, -2.696, 34.975]], "species": ["V", "V", "V", "V", "V", "Pd", "Pd", "Pd", "Pd", "Pd", "As", "Pd", "Pd", "Pd", "Pd", "Pd", "Pd", "Pd", "As", "As", "As", "Pd", "Pd", "In", "In", "In", "Pd", "Ga", "Ga", "Ga", "Ga", "As", "As", "As", "As", "In", "In", "In", "In", "As", "As", "As", "As", "Ga", "Ga", "Ga", "Ga", "As", "As", "As", "As", "In", "In", "In", "In", "As", "As", "As", "As", "Ga", "Ga", "Ga", "Ga", "As", "As", "As", "As", "In", "In", "In", "In", "As", "Pd", "Pd", "Pd", "Pd", "As", "As", "As", "Pd", "Pd", "Ga", "Pd", "Pd", "Pd", "Ga", "Pd", "Pd", "Pd", "Pd", "Pd", "Pd", "Pd", "V", "V", "V", "V", "V", "Pd", "Pd", "Pd", "Pd", "Pd", "Pd", "Pd", "Pd", "Pd", "Pd", "Pd", "Pd", "Pd", "Pd", "Pd", "V", "V", "V", "V", "V", "Pd", "Pd", "Pd", "Pd", "Pd", "Pd", "Pd", "Pd", "Pd", "Pd"], "cartesian_positions_angstrom": [[2.141, 1.03, -13.593], [7.064, -0.603, -13.582], [3.75, 6.12, -13.542], [5.47, 2.733, -13.503], [0.424, 4.37, -13.524], [2.863, 3.588, -13.342], [6.281, 5.236, -13.416], [4.623, 0.272, -13.337], [7.882, 1.911, -13.477], [1.262, 6.777, -13.34], [8.669, 0.007, -11.629], [1.287, 2.306, -11.497], [5.592, 6.845, -11.441], [2.861, -0.515, -11.383], [7.317, 3.767, -11.439], [3.968, 2.061, -11.368], [6.473, 1.15, -11.346], [1.725, 5.008, -11.19], [4.398, 4.636, -11.584], [-0.511, 5.146, -9.476], [4.72, 0.17, -9.756], [7.342, 7.636, -9.386], [8.176, 2.096, -9.041], [1.59, 6.889, -9.105], [5.615, 2.994, -9.2], [2.429, 3.059, -9.169], [4.028, 5.97, -9.188], [0.045, 0.377, -7.322], [8.24, 3.863, -7.33], [4.261, -0.71, -7.296], [4.148, 4.512, -7.242], [6.268, 8.282, -5.955], [6.222, 4.154, -5.886], [2.162, 0.004, -5.98], [2.029, 4.152, -5.935], [6.231, 6.231, -4.323], [6.231, 2.077, -4.323], [2.077, 6.231, -4.323], [2.077, 2.077, -4.323], [0.0, 6.231, -2.726], [8.308, 2.077, -2.726], [4.154, 6.231, -2.726], [4.154, 2.077, -2.726], [0.0, 0.0, -1.363], [8.308, 4.154, -1.363], [4.154, 0.0, -1.363], [4.154, 4.154, -1.363], [6.231, 8.308, 0.0], [6.231, 4.154, 0.0], [2.077, 0.0, 0.0], [2.077, 4.154, 0.0], [6.231, 6.231, 1.597], [6.231, 2.077, 1.597], [2.077, 6.231, 1.597], [2.077, 2.077, 1.597], [0.0, 6.231, 3.195], [8.308, 2.077, 3.195], [4.154, 6.231, 3.195], [4.154, 2.077, 3.195], [0.0, 0.0, 4.557], [8.308, 4.154, 4.557], [4.154, 0.0, 4.557], [4.154, 4.154, 4.557], [6.227, 8.319, 5.982], [6.237, 4.131, 5.879], [2.075, -0.014, 5.914], [2.061, 4.132, 5.917], [6.091, 2.167, 7.629], [6.177, 6.137, 7.548], [2.058, 2.018, 7.621], [2.272, 6.245, 7.569], [4.135, 3.433, 9.227], [0.643, -0.14, 9.257], [6.072, -0.015, 9.302], [1.718, 4.243, 9.344], [4.231, 5.978, 9.349], [8.207, 2.294, 9.332], [3.651, 0.208, 9.404], [8.101, 5.87, 9.471], [4.664, 1.84, 11.275], [7.927, 4.017, 11.33], [5.449, 4.258, 11.372], [6.601, 6.496, 11.421], [7.536, 1.011, 11.482], [1.91, 2.401, 11.512], [1.501, 8.132, 11.564], [2.962, 4.988, 11.631], [3.96, 7.498, 11.588], [6.353, 2.653, 13.289], [8.202, 7.476, 13.382], [1.304, 4.214, 13.46], [4.828, 5.788, 13.402], [3.064, 0.904, 13.422], [5.643, 0.086, 13.454], [3.814, 3.328, 13.545], [7.283, 5.074, 13.618], [0.558, 1.738, 13.618], [2.343, 6.583, 13.628], [1.43, 0.047, 15.482], [6.431, 6.708, 15.454], [3.097, 5.016, 15.487], [8.05, 3.348, 15.493], [4.758, 1.702, 15.43], [7.233, 0.875, 15.434], [3.94, 7.517, 15.424], [0.602, 5.855, 15.512], [5.58, 4.194, 15.473], [2.259, 2.539, 15.49], [0.594, 1.695, 17.499], [5.562, 0.043, 17.488], [2.289, 6.712, 17.496], [7.23, 5.026, 17.502], [3.932, 3.342, 17.497], [1.423, 4.188, 17.529], [6.406, 2.52, 17.499], [3.103, 0.876, 17.492], [8.073, 7.509, 17.499], [4.751, 5.857, 17.475], [2.262, 2.537, 19.518], [7.235, 0.873, 19.491], [3.923, 7.523, 19.564], [0.61, 5.846, 19.509], [5.57, 4.191, 19.52], [8.077, 3.358, 19.521], [4.742, 1.696, 19.541], [1.436, 0.049, 19.521], [6.397, 6.683, 19.519], [3.098, 5.032, 19.498]]}}], "notes_on_the_results": {"notes": ["at electron barriers under 0.17 eV the Fermi level is inside r²SCAN's own conduction band, whose electrons may hold the barrier up", "in its cell the two crystals have mixed, so the interface isn't abrupt: the barrier there is that of the mixed layer found, and not of the contact's own crystal and face, and the interface energy includes the heat of that reaction, as far as this thin cell and short search let it go", "the search could add or remove atoms at the chemical potentials given, as if from a reservoir, and the interface energy includes what that gained; had the two crystals been their only source, with pure elements left over or the alloy's proportions shifted, the same cells would give 0.77 J/m², or less if those elements reacted in turn", "along (001) this ordered alloy is a stack of pure planes, and the search tried only three of each face's four endings, so which parent compound's layer meets the contact, and a surplus of up to a plane, may come from that limit or from only a slight preference", "the calculated gap is 0.2 to 0.4 eV narrower than the measured one"]}, "run_times": ["structure search with the learned potential PET-MAD (128 atoms): 681 s on 16 vCPUs (AMD EPYC).", "r²SCAN relaxation in our DFT code (128 atoms): 164 s on 16 vCPUs (AMD EPYC).", "r²SCAN single point in our DFT code (128 atoms): 811 s on 16 vCPUs (AMD EPYC)."]}